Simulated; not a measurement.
{"material": "amorphous Si₃N₄", "defect": "Be in place of Si", "method": "These results are calculated by density functional theory, in the hybrid HSE06 unless a key names another functional. The film is modelled by 6 periodic cells, with no surface, which were chosen from 32 for a low energy, a wide gap and few dangling bonds. First learned NEP potentials quenched them from the melt at about 20 K/ps and a chosen density, with springs against gas molecules, and the learned PET-MAD-S 1.6 annealed those. r²SCAN then aged each by keeping whichever of over 100 local disturbances lowered it, and r²SCAN+rVV10 relaxed it to zero stress. Plain r²SCAN then relaxed its atoms once more. Each site is a random Si atom of a cell. The film only relaxes about the defect, and isn't melted or annealed with it, so an impurity that was there during growth may be bonded otherwise. Our plane-wave PAW DFT code relaxed each charge at fixed volume and spin, first in r²SCAN (500 eV) from distorted starts and from the neighbouring charges' structures, and then in HSE06 (450 eV) from the best of those, at Γ. Spin–orbit coupling and zero-point motion are left out. Charged cells have Kumagai and Oba's correction, and vertical levels that of Gake et al., both in our own code, with the film's dielectric constants from perturbation theory in r²SCAN, at Γ in one to three of its cells.", "known_error": "In our tests, mostly on vacancies, H and main-group guests in oxides and nitrides, a site's thermodynamic level in HSE06 moved by 0.05 eV in VASP at the same structures (root mean square), by 0.2 in a cell four times as large, and by 0.2 with 60% more starts, which moved a mean of six sites by 0.1. Most hardly moved, and a few by 1 eV or more. Those starts moved HSE06's vertical levels by 0.4 eV, and formation energies in both HSE06 and r²SCAN by 0.2, apart from two sites in Si₃N₄. Where we compared them, HSE06's gaps of such cells lay from about 1.5 eV under measured ones (SiO₂ and AlN) to about 1 over (Nb₂O₅), so whether a level near an edge is in a real film's gap isn't settled.", "check_against_measurements": "We found no measured level of an identified defect in an amorphous nitride. In HSE06, eleven vertical levels in amorphous oxides were 0.9 eV from measured absorption, photoemission and detrapping energies (root mean square), which misses our bar of 0.6, though an absorption also has the attraction that these leave out. The error in a change was 1.2 eV, against 2.1 for predicting none. HSE06's thermodynamic levels in two silicate glasses failed against redox potentials in melts: under 80% of pairs were in order, and changes were worse than predicting none. A melt compensates each charge and these cells don't, and the errors follow the defect's charge, by about 1 eV for each unit.", "definitions": "A level is the Fermi level at which two relaxed charges are equal in energy, whatever barrier lies between them. A vertical level keeps the atoms of its first charge, and has no attraction between electron and hole. Each method's edges are its own highest filled and lowest empty levels of the same cell with nothing added. They can be tail states, and they and the film's own traps can lie on the miscoordinated atoms that a fast quench leaves. U is the level at which a charge gains an electron less that at which it loses one. It is given only at sites where every carrier is on or beside the defect, and the spin on the Be changes in both steps with no bond between anions made or broken, so its mean needn't be the difference of the mean levels. A carrier counts as spread if under about half of it lies in a sphere of 15 atoms' volume. So small a cell can't hold a shallow, hydrogen-like state. A state with no unpaired electron is spin-restricted. Each method has its own state of each charge, which is the lowest that it found, except that one with a spread carrier has to be 0.7 eV lower to count, and one with a carrier trapped elsewhere 0.5 eV. Charges that weren't tried can be lower, as the film itself can trap further carriers. A bond is any contact within 0.45 Å of the covalent radii's sum that no third atom bridges at over 80°. Formation energies have the Fermi level at the method's own valence edge, and exchange atoms with hcp Be and Si. They leave out what the glass itself gained, where undoing the defect shows a gain. If the Be held all the change, its formal valence would be the charge plus 4. An atom's spin or share is that in its Voronoi cell.", "charges_tried": ["0", "−1", "−2"], "site": "4 of 6", "place_angstrom": [8.1, 0.59, 1.91], "bonds_of_the_Si_that_was_there_in_r2scan": "N at 1.72, N at 1.77, N at 1.79, N at 1.81 Å", "the_host_cells_atoms_by_number_of_bonds_in_r2scan": {"N": {"2": 3, "3": 56, "4": 5}, "Si": {"4": 46, "5": 2}}, "structure_before_relaxing_made_from_the_r2scan_host": {"lattice_angstrom": [[10.895, -0.11, -0.23], [-0.111, 10.593, 0.037], [-0.231, 0.037, 10.568]], "positions_angstrom": {"N1": [8.18, 4.23, 0.93], "N2": [6.52, 0.1, 9.46], "N3": [7.82, 9.2, 4.79], "N4": [3.16, 2.53, 0.58], "N5": [0.16, 4.86, 8.09], "N6": [5.73, 0.32, 6.84], "N7": [5.23, 3.56, 2.25], "N8": [5.9, 0.13, 4.06], "N9": [1.57, 10.33, 7.78], "N10": [7.11, 6.58, 0.59], "N11": [5.29, 4.15, 7.15], "N12": [2.09, 9.65, 10.44], "N13": [7.27, 9.54, 2.02], "N14": [4.32, 7.58, 6.56], "N15": [3.23, 3.65, 5.17], "N16": [2.48, 4.24, 2.72], "N17": [7.47, 2.34, 8.16], "N18": [1.25, 0.19, 2.22], "N19": [9.86, 2.35, 6.88], "N20": [9.54, 6.27, 9.98], "N21": [8.59, 1.46, 0.4], "N22": [4.88, 6.47, 9.06], "N23": [1.02, 7.09, 6.51], "N24": [9.58, 3.28, 4.01], "N25": [4.81, 5.26, 4.49], "N26": [6.9, 1.74, 2.34], "N27": [1.92, 1.7, 6.45], "N28": [6.91, 8.38, 7.76], "N29": [8.71, 10.39, 7.96], "N30": [4.51, 9.2, 8.72], "N31": [4.66, 8.19, 0.63], "N32": [4.71, 6.1, 1.79], "N33": [8.92, 7.16, 2.11], "N34": [7.29, 5.13, 8.63], "N35": [2.18, 9.92, 4.8], "N36": [9.76, 3.53, 9.56], "N37": [10.87, 2.75, 1.55], "N38": [7.17, 5.26, 3.31], "N39": [8.37, 8.78, 10.25], "N40": [5.85, 2.62, 10.38], "N41": [7.79, 4.11, 5.99], "N42": [1.22, 1.8, 4.05], "N43": [1.27, 2.48, 8.97], "N44": [5.33, 8.03, 3.6], "N45": [9.33, 7.93, 6.5], "N46": [3.6, 4.05, 9.38], "N47": [-0.28, 8.82, 8.97], "N48": [2.66, 8.55, 2.48], "N49": [1.31, 4.8, 0.21], "N50": [10.42, 10.21, 5.78], "N51": [2.99, 6.85, 4.39], "N52": [9.47, 0.51, 3.03], "N53": [5.72, 2.46, 4.88], "N54": [2.82, 5.52, 7.28], "N55": [0.02, 5.5, 2.73], "N56": [2.38, 7.81, 8.79], "N57": [3.78, 1.49, 3.0], "N58": [8.13, 1.24, 5.53], "N59": [3.88, 1.31, 8.79], "N60": [9.49, 5.95, 4.81], "N61": [0.95, 4.51, 5.32], "N62": [0.29, 7.95, 4.06], "N63": [0.25, 8.2, 1.18], "N64": [6.75, 6.78, 5.57], "Si65": [7.53, 9.54, 8.91], "Si66": [2.08, 3.61, 10.06], "Si67": [6.29, 0.96, 5.51], "Si68": [5.5, 5.11, 2.94], "Si69": [5.27, 7.87, 7.98], "Si70": [10.62, 7.15, 2.35], "Si71": [8.03, 5.71, 1.96], "Si72": [4.94, 7.01, 5.02], "Si73": [5.34, 6.65, 0.23], "Si74": [1.35, 0.1, 6.06], "Si75": [7.65, 8.09, 6.18], "Si76": [7.79, 5.53, 4.99], "Si77": [4.2, 5.05, 8.19], "Si78": [5.13, 0.16, 8.33], "Si79": [10.46, 7.28, 5.35], "Si80": [6.63, 3.06, 1.33], "Si81": [-0.21, 3.17, 8.38], "Si82": [4.85, 3.74, 5.55], "Si83": [1.75, 2.88, 5.28], "Si84": [2.38, 0.58, 3.5], "Si85": [2.02, 8.28, 4.08], "Si86": [7.11, 1.65, 9.69], "Si87": [3.44, 8.7, 9.91], "Si88": [10.62, 5.05, 9.49], "Si89": [6.99, 3.97, 7.55], "Si90": [8.9, 2.9, 5.45], "Si91": [9.89, 9.35, 7.28], "Si92": [9.53, 2.9, 0.5], "Si93": [7.93, 5.56, 10.0], "Si94": [7.91, 8.21, 1.15], "Si95": [9.12, -0.08, 4.68], "Si96": [0.98, 4.37, 1.87], "Si97": [1.35, 9.15, 8.96], "Si98": [4.19, 7.75, 2.26], "Si99": [2.68, 7.22, 7.19], "Si100": [3.54, 2.98, 2.14], "Si101": [11.0, 1.32, 2.58], "Si102": [2.93, 5.1, 4.26], "Si103": [5.48, 1.63, 3.37], "Si104": [6.51, 9.3, 3.63], "Si105": [1.56, 9.36, 1.39], "Si106": [1.18, 5.39, 6.84], "Si107": [2.27, 1.35, 8.1], "Si108": [10.42, 4.69, 4.07], "Si109": [8.53, 1.32, 7.27], "Si110": [9.9, 7.98, 10.1], "Si111": [4.21, 2.55, 9.93], "Be112": [8.1, 0.59, 1.91]}}, "gap_in_hse06_ev": 4.14, "gap_in_r2scan_ev": 3.26, "levels": [{"charges": "0/−1", "above_valence_edge_in_hse06_ev": 1.41, "below_conduction_edge_in_hse06_ev": 2.73, "above_valence_edge_in_r2scan_ev": 0.21, "notes_on_hse06": ["Here the spin changes on the atoms beside the Be, and hardly on the Be itself."]}, {"charges": "−1/−2", "above_valence_edge_in_hse06_ev": 0.77, "below_conduction_edge_in_hse06_ev": 3.37, "above_valence_edge_in_r2scan_ev": 0.54, "notes_on_hse06": ["Here the spin changes on the atoms beside the Be, and hardly on the Be itself."]}, {"charges": "0/−2", "above_valence_edge_in_hse06_ev": 1.09, "below_conduction_edge_in_hse06_ev": 3.05, "above_valence_edge_in_r2scan_ev": 0.37}], "vertical_levels": [{"from_charge": "−1", "to_charge": "−2", "above_valence_edge_in_hse06_ev": 1.76, "below_conduction_edge_in_hse06_ev": 2.37}], "states_in_hse06": [{"charge": "0", "unpaired_electrons": 0, "carriers": "on or beside the defect", "lowest_of_the_charges_tried_at_fermi_levels": "below 1.09 eV", "formation_energy_in_r2scan_ev": 2.85, "bonds_of_the_added_Be": "N at 1.61, N at 1.66, N at 1.69 Å", "new_bonds_between_anions": ["N21–N26 at 1.50 Å"], "other_minima": [{"uncorrected_energy_over_this_in_hse06_ev": -0.33, "unpaired_electrons": 0, "carriers": "some trapped elsewhere in the film"}, {"uncorrected_energy_over_this_in_hse06_ev": -0.14, "unpaired_electrons": 0, "carriers": "some trapped elsewhere in the film"}, {"uncorrected_energy_over_this_in_hse06_ev": 0.54, "unpaired_electrons": 2, "carriers": "some trapped elsewhere in the film"}], "unpaired_electrons_tried_in_either_method": [0, 2], "starts": {"HSE06": 5, "r²SCAN": 16}, "largest_force_ev_per_angstrom": 0.02, "relaxed_positions_of_atoms_that_moved_over_0.15_angstrom": {"N6": [5.64, 0.18, 6.68], "N7": [5.38, 3.25, 2.38], "N8": [6.16, 0.37, 3.82], "N21": [8.46, 1.71, 0.27], "N26": [7.71, 1.69, 1.57], "N31": [4.56, 8.06, 0.69], "N32": [4.78, 5.94, 1.81], "N52": [9.52, 0.39, 3.15], "Si68": [5.56, 4.97, 2.98], "Si80": [6.76, 3.0, 1.23], "Si86": [7.03, 1.72, 9.57], "Si103": [5.24, 1.74, 3.54], "Be112": [8.14, 0.29, 2.24]}}, {"charge": "−1", "unpaired_electrons": 1, "carriers": "on or beside the defect", "formation_energy_in_r2scan_ev": 3.05, "correction_included_in_hse06_ev": 0.33, "bonds_of_the_added_Be": "N at 1.64, N at 1.81, N at 1.83, N at 1.98 Å", "atoms_with_most_spin": [{"atom": "N52", "spin": 0.75, "from_the_added_atom_angstrom": 2.0, "bonds": "Si at 1.79, Si at 1.79, Be at 1.98 Å"}, {"atom": "N24", "spin": 0.12, "from_the_added_atom_angstrom": 3.7, "bonds": "Si at 1.65, Si at 1.67 Å"}], "other_minima": [{"uncorrected_energy_over_this_in_hse06_ev": -0.47, "unpaired_electrons": 1, "carriers": "some trapped elsewhere in the film"}], "unpaired_electrons_tried_in_either_method": [1], "starts": {"HSE06": 3, "r²SCAN": 10}, "largest_force_ev_per_angstrom": 0.008}, {"charge": "−2", "unpaired_electrons": 0, "lowest_of_the_charges_tried_at_fermi_levels": "above 1.09 eV", "formation_energy_in_r2scan_ev": 3.59, "correction_included_in_hse06_ev": 1.05, "bonds_of_the_added_Be": "N at 1.67, N at 1.81, N at 1.88, N at 1.90 Å", "unpaired_electrons_tried_in_either_method": [0], "starts": {"HSE06": 1, "r²SCAN": 8}, "largest_force_ev_per_angstrom": 0.022}]}